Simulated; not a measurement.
{"formula": "La3Ti2O7", "space_group": "Fmmm", "property": "relaxed structure and formation energy", "method": {"name": "r²SCAN+U (U = 1.4 eV on Ti)", "program": "dft", "known_error": "On oxides and halides with a U in our tests, it missed measured formation enthalpies by 0.03 eV per atom and volumes by 1% on average. Its competing phases and elements may have used one too. Put on one zero, their energies agreed within 0.13 meV per atom in nine of ten, but about one magnetic run in fifty ended in another state."}, "notes": ["A learned potential took the relaxation's first steps, and DFT finished it. No distortion of lower symmetry was looked for, except any that an order of spins or orbitals brings, so the crystal may be unstable against one.", "The hull is built from a list of measured and predicted phases of these elements, in the same method. Most of those were relaxed by a learned potential and then loosely by DFT, which in a few left the potential's cell as it was.", "The energies of the metals with a U, and of O₂, F₂ and Cl₂, each have a shift that is fitted to measured formation enthalpies.", "The states at the Fermi level are averaged over about 0.1 eV.", "A label such as La1 counts that element's sites, in the structure's order.", "The formation energy is relative to double hcp La, Ti's fitted energy and O₂'s fitted energy.", "Our list of phases has no other structure of this formula, so none was compared.", "r²SCAN+U can choose the wrong magnetic order, or give one to a crystal that really has none.", "A U can give moments to a compound with one d electron that really has none, as it does the metal SrVO₃, and VO₂, whose ions really pair.", "With a U, an order of the d orbitals can distort a crystal far more than it really does."], "caution": "Some of these results are doubtful; see the notes after them.", "structure": {"cell": {"a": 5.434, "b": 5.735, "c": 20.561}, "sites": [["La", "4a", 0, 0, 0], ["La", "8i", 0, 0, 0.1843], ["Ti", "8i", 0, 0, 0.4021], ["O", "4b", 0, 0, 0.5], ["O", "8i", 0, 0, 0.2973], ["O", "16j", 0.25, 0.25, 0.0977]], "relaxed_in": "r²SCAN+U (U = 1.4 eV on Ti)", "before_relaxation": {"source": "a calculated one from the Alexandria database", "space_group": "I4/mmm", "cell": {"a": 3.959, "c": 20.45}, "sites": [["La", "2a", 0, 0, 0], ["La", "4e", 0, 0, 0.1836], ["Ti", "4e", 0, 0, 0.4037], ["O", "2b", 0, 0, 0.5], ["O", "4e", 0, 0, 0.2976], ["O", "8g", 0, 0.5, 0.0978]]}}, "values": {"formation_energy_eV_per_atom": -3.426, "energy_above_hull_meV_per_atom": 104, "band_gap_eV": 0.0, "states_at_fermi_level_per_eV_per_atom": 0.19, "unenhanced_sommerfeld_coefficient_mJ_per_K2_per_mol_of_atoms": 0.45, "density_g_per_cm3": 6.47, "volume_Å3_per_atom": 13.35, "magnetic_order": "antiferromagnetic", "kind_of_order_is_decided_in_this_method": true, "net_moment_μB_per_formula_unit": 0.0, "dimensions_of_bonding": 3, "is_polar": false, "nearest_neighbours_Å": {"Ti–O": 1.98, "La–O": 2.32}, "neighbours": {"La1": "12 O (2 at 2.72, 8 at 2.82 and 2 at 2.87 Å) [LaO₁₂ cuboctahedron]", "La2": "9 O (1 at 2.32 and 8 at 2.66 to 2.89 Å)", "Ti": "6 O (4 at 1.98, 1 at 2.01 and 1 at 2.15 Å) [TiO₆ octahedron, angles 87 to 93°]", "O1": "2 Ti at 2.01 Å (180° apart) and 4 La (2 at 2.72 and 2 at 2.87 Å)", "O2": "1 Ti at 2.15 Å and 5 La (1 at 2.32, 2 at 2.74 and 2 at 2.89 Å)", "O3": "2 Ti at 1.98 Å (180° apart) and 4 La (2 at 2.66 and 2 at 2.82 Å)"}, "shortest_distances_of_other_pairs_Å": {"La–Ti": 3.25, "La–La": 3.79, "Ti–Ti": 3.95}, "lowest_mixture_of_other_formulas": [{"formula": "LaTiO3", "space_group": "Pnma", "share_of_atoms": 0.694, "formation_energy_eV_per_atom": -3.576, "structure_is_from": "the Materials Project"}, {"formula": "La2O3", "space_group": "P-3m1", "share_of_atoms": 0.278, "formation_energy_eV_per_atom": -3.771, "structure_is_from": "the Materials Project"}, {"formula": "Ti", "share_of_atoms": 0.028}], "energy_above_that_mixture_meV_per_atom": 104}, "notes_on_the_results": {"notes": ["The crystal's relaxation began in space group I4/mmm with 12 atoms in the primitive cell, and didn't keep that symmetry.", "Through its 12 O, La1 shares faces with 6 La and 8 Ti, and corners with 12 La. Through its 9 O, La2 shares faces with 5 La and 4 Ti, edges with 4 La, and corners with 8 La and 1 Ti. Through its 6 O, Ti shares faces with 8 La, and corners with 1 La and 5 Ti (Ti–O–Ti 180°).", "The lowest calculated mixture of competing phases rests on the fitted energy of Ti, with which that metal's compounds are usually off by 0.1 eV for each of its atoms, and seldom by over 0.3. Alloys and other metal-rich compounds of Ti are left out in r²SCAN+U, and one of them might lower the mixture.", "Occupations of the d shells' natural orbitals, out of 1 for each spin, with U = 1.4 eV on Ti: Ti, majority 0.85, 0.24, 0.23, 0.19, 0.13 and minority 0.22, 0.20, 0.16, 0.13, 0.11.", "The electrons with a U may settle in several states, and this is the lowest that a search found in this cell. The orbitals with a U have less symmetry than the starting structure, and the atoms were free to follow.", "The crystal comes out as a metal with its U, which suits insulators: a U favours moments, and an order of charges or orbitals that would open a gap can be missed."]}, "run_times": {"relaxation_and_ground_state": ["The learned potential PET-MAD, first guess at the structure, which DFT may not use (12 atoms): 14 s on 4 vCPUs (AMD EPYC).", "r²SCAN+U single point, 14 runs: from 11 s (12 atoms, 64 k-points, spin-polarised) to 30 s (12 atoms, 192 k-points, spin-polarised, light settings) on 4 vCPUs (AMD EPYC), summing to 4.6 min.", "r²SCAN+U single point, 10 runs (spin-polarised): from 13 s (24 atoms, 96 k-points, light settings) to 26 s (24 atoms, 280 k-points) on 16 vCPUs (AMD EPYC), summing to 3.0 min.", "r²SCAN+U search for the lowest filling of the orbitals, 3 runs (spin-polarised, light settings): from 27 s (24 atoms, 15 k-points) to 3.1 min (12 atoms, 25 k-points) on 4 vCPUs (AMD EPYC), summing to 5.0 min.", "r²SCAN+U relaxation, 3 runs (spin-polarised): from 24 s (12 atoms, 256 k-points, 4 steps) to 34 s (12 atoms, 256 k-points, 8 steps) on 16 vCPUs (AMD EPYC), summing to 91 s.", "r²SCAN+U single point with band energies (24 atoms, 280 k-points, bands at 147 k-points, spin-polarised): 78 s on 16 vCPUs (AMD EPYC).", "Together these used 2.2 vCPU-hours."]}}